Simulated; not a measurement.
{"formula": "Y2S6O21", "space_group": "P-1", "property": "spin–orbit splittings at the band edges", "method": {"name": "r²SCAN with spin–orbit coupling", "program": "dft", "known_error": "In our tests on 11 semiconductors with no atom heavier than tellurium, r²SCAN's split-off energies were typically 5% under the measured ones (in Carrier and Wei, arXiv:cond-mat/0403409), while its gaps are usually too narrow, and its spin splittings have had only one test against measurement (Sakano et al., arXiv:1205.3005)."}, "notes": ["The bands, and so the gap, were made self-consistent with spin–orbit coupling, with no atom moved.", "The crystal has an inversion, which with time reversal keeps every level twofold, so no band's spins are split.", "Coordinates of k are in the reciprocal axes of the conventional cell.", "The remaining notes are on the crystal's structure and ground state.", "The gap in r²SCAN is typically 20 to 30% too narrow, by our tests."], "values": {"r²SCAN_gap_without_the_coupling_eV": 6.08, "r²SCAN_gap_with_the_coupling_eV": 6.08, "valence_top_at": "zone-boundary point k = (0.5, −0.5, 0)", "conduction_bottom_at": "zone-boundary point k = (0.5, 0, 0)", "valence_spin_splitting_meV": 0, "valence_spin_splitting_coefficient_α_eV_Å": 0, "conduction_spin_splitting_meV": 0, "conduction_spin_splitting_coefficient_α_eV_Å": 0}, "structure": {"cell": {"a": 6.557, "b": 10.045, "c": 11.515, "alpha": 90.4, "beta": 95.43, "gamma": 93.85}, "sites": [["Y", "2i", 0.0805, 0.0918, 0.2598], ["Y", "2i", 0.3284, 0.413, 0.7191], ["S", "2i", 0.0706, 0.8093, 0.4489], ["S", "2i", 0.1485, 0.4413, 0.2368], ["S", "2i", 0.1817, 0.1634, 0.9309], ["S", "2i", 0.1921, 0.6647, 0.9096], ["S", "2i", 0.4353, 0.07, 0.7695], ["S", "2i", 0.4529, 0.7003, 0.5371], ["O", "2i", -0.0094, 0.9186, 0.1263], ["O", "2i", 0.0045, 0.5073, 0.6948], ["O", "2i", 0.0399, 0.422, 0.1073], ["O", "2i", 0.0246, 0.8135, 0.569], ["O", "2i", 0.09, 0.2549, 0.6305], ["O", "2i", 0.1488, 0.9364, 0.4058], ["O", "2i", 0.1683, 0.7778, 0.8316], ["O", "2i", 0.1928, 0.1653, 0.0556], ["O", "2i", 0.2101, 0.3104, 0.2735], ["O", "2i", 0.2106, 0.2938, 0.8789], ["O", "2i", 0.2169, 0.6957, 0.0305], ["O", "2i", 0.2512, 0.0065, 0.7081], ["O", "2i", 0.2477, 0.709, 0.4423], ["O", "2i", 0.3233, 0.534, 0.2261], ["O", "2i", 0.3306, 0.5711, 0.8693], ["O", "2i", 0.3853, 0.0852, 0.9053], ["O", "2i", 0.3759, 0.6227, 0.6312], ["O", "2i", 0.3931, 0.0126, 0.2189], ["O", "2i", 0.4237, 0.3757, 0.5342], ["O", "2i", 0.4687, 0.1666, 0.4331], ["O", "2i", 0.4864, 0.2043, 0.7316]], "relaxed_in": "r²SCAN", "starting_structure": "a guess, made by putting other elements into another crystal's structure, and relaxing or resizing it with learned potentials"}, "ground_state": {"method": "r²SCAN", "program": "dft", "energy_above_hull_meV_per_atom": 0, "magnetic_order": "none"}, "notes_on_the_results": {"notes": ["Without the coupling, neither edge is a threefold level that lies clear of the other bands, so no split-off energy is given."]}, "run_times": {"this_property": ["r²SCAN+SOC single point with band energies (58 atoms, 16 k-points, with a search for the band edges over many further k-points): 85 s on 16 vCPUs (Intel Xeon)."]}}